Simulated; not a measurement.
{"formula": "Rb2Y2PuS6", "space_group": "C2/m", "property": "band gap", "method": {"name": "HSE06, without phonons or spin–orbit coupling", "program": "dft", "known_error": "We have no test on such magnets, and in our tests on four magnetic dioxides of actinides HSE06 missed the measured gap by 0.3 eV on average."}, "notes": ["Whether the gap is direct is judged in the zone of the magnetic cell, which is twice as large as the crystal's primitive cell and folds its bands.", "Spin–orbit coupling, which is left out, splits a partly filled f shell, and may change this gap markedly.", "The remaining notes are on the crystal's structure and ground state.", "A partly filled 5f shell has several states in r²SCAN, and a calculation can end in one that is up to 0.1 eV per atom above the lowest, with another gap and another ranking of the magnetic orders.", "r²SCAN puts the filled 5f levels of plutonium too high and the empty ones too low, so the real gap may be much wider than r²SCAN's.", "r²SCAN+rVV10 can choose the wrong magnetic order, or give one to a crystal that really has none."], "caution": "The crystal's structure or ground state is in some doubt; see the notes after the results.", "values": {"band_gap_eV": 2.18, "gap_type": "indirect", "least_direct_gap_eV": 2.24, "band_gap_with_spin_orbit_eV": null}, "structure": {"cell": {"a": 6.92, "b": 12.022, "c": 8.089, "beta": 106.95}, "sites": [["Rb", "4g", 0, 0.1687, 0], ["Y", "4h", 0, 0.3337, 0.5], ["Pu", "2c", 0, 0, 0.5], ["S", "4i", 0.2626, 0, 0.3113], ["S", "8j", 0.2267, 0.165, 0.6885]], "relaxed_in": "r²SCAN+rVV10", "starting_structure": "a calculated one from the Alexandria database"}, "ground_state": {"method": "r²SCAN+rVV10", "program": "dft", "energy_above_hull_meV_per_atom": 22, "band_gap_eV": 0.91, "band_gap_with_spin_orbit_eV": 0.83, "magnetic_order": "antiferromagnetic"}, "notes_on_the_results": {"notes": ["HSE06 with spin–orbit coupling isn't set up here for magnets. The change that the coupling makes in r²SCAN+rVV10 would leave a gap of 2.10 eV, but what it does to this partly filled shell there needn't hold in HSE06.", "The remaining notes are on the crystal's structure and ground state.", "The ground state's moments on plutonium are the spins alone, without the orbital moments that spin–orbit coupling brings. The real moments on plutonium, and their order, may be quite different, or they may vanish.", "In its magnetic order, a distortion strains the crystal by up to 0.4% and shifts atoms by up to 0.01 Å, which is averaged out in the structure that is given."]}, "run_times": {"this_property": ["HSE06 single point with band energies, 2 runs (22 atoms, 18 k-points, bands at 6 k-points, spin-polarised): 15 to 25 min each on 32 vCPUs.", "PBEsol+U single point, 2 runs (22 atoms, 6 k-points, spin-polarised): 17 to 56 s each on 4 vCPUs (Intel Xeon).", "PBEsol+U search for the lowest filling of the orbitals (22 atoms, 6 k-points, spin-polarised, light settings): 2.4 min on 4 vCPUs (Intel Xeon).", "Together these used 21 vCPU-hours."]}}